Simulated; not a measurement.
{"formula": "SrPt2O4", "space_group": "I4_1/a", "property": "optical response and colour of a metal", "method": {"name": "r²SCAN", "program": "dft", "known_error": "In our tests on 21 metals, its reflectance near 633 nm missed the measured one by 4 percentage points in the median, but by 19 to 28 in copper, TiN and AuAl₂, and in an earlier test by 38 in VN."}, "notes": ["The spectrum is that of independent particles, without local fields or spin–orbit coupling. The free electrons' damping isn't calculated, but taken as 0.1 eV. The transitions between bands are smeared by 0.1 eV, and their lifetimes, which would smooth peaks and dips, are left out.", "A reflectance is a flat surface's at normal incidence, and the colour is that of its mirror reflection in daylight. They and ε are means over polarisations. The film is free-standing and has that mean ε, and the sunlight is AM1.5G. The sphere is far smaller than the wavelength, and a value for a range is a mean over photon energy. The dip is the lowest clear local minimum from 390 to 750 nm, and its place is only rough.", "The lowest plasmon is taken as the first energy at which ε₁ rises through zero with an ε₂ under 2, or under 5 if that zero is sharp. The strongest peak of energy loss can lie far higher."], "caution": "The crystal's structure or ground state is in some doubt; see the notes after the results.", "structure": {"origin_choice": 2, "cell": {"a": 5.99, "c": 10.421}, "sites": [["Sr", "4a", 0, 0.25, 0.125], ["Pt", "8d", 0, 0, 0.5], ["O", "16f", 0.1546, 0.0298, 0.3331]], "relaxed_in": "r²SCAN", "starting_structure": "a calculated one from the Alexandria database"}, "values": {"unscreened_plasma_energy_of_free_electrons_eV": 2.22, "least_unscreened_plasma_energy_over_polarisations_eV": 1.94, "polarisation_of_plasmon_and_onset": "across c", "lowest_plasmon_eV": 2.13, "interband_onset_eV": null, "width_of_clear_window_above_plasmon_eV": 0.54, "reflectance_percent": {"450 nm": 12, "550 nm": 5, "633 nm": 31, "650 nm": 36}, "permittivity_at_633_nm": {"ε1": -0.24, "ε2": 1.0}, "dip_in_reflectance": {"wavelength_nm": 540, "reflectance_percent": 5}, "interband_ε2": {"0.5 eV": 81, "0.75 eV": 18, "1 eV": 7.3, "1.25 eV": 4.8, "1.5 eV": 2.8, "2 eV": 0.9, "3 eV": 1.4, "5 eV": 4.6}, "plasmonic_quality_−ε1/ε2_at_633_nm": 0.23, "colour_CIELAB": {"L*": 40, "a*": 38, "b*": -2, "C*": 38}, "sunlight_absorbed_by_an_opaque_piece_percent": 54, "daylight_through_a_10_nm_film_percent": 92, "width_of_hyperbolic_range_eV": 0.07, "absorption_of_a_small_sphere_in_water_um2_per_um3": {"400 to 700 nm": 13, "700 to 1350 nm": 29}, "mean_interband_ε2_from_800_to_2500_nm": 16}, "ground_state": {"method": "r²SCAN", "program": "dft", "energy_above_hull_meV_per_atom": 36, "magnetic_order": "none"}, "notes_on_the_results": {"notes": ["The free electrons' plasma energy is 2.22 eV (2.3 across c and 1.9 along c). The plasmon is given for light polarised across c, where the crystal conducts best. That polarisation's ε₁ first rises through zero at 0.18 eV, but with an ε₂ of 199 that is too damped to count as a plasmon. The lowest zero that is sharp, or has little loss, is the plasmon at 2.13 eV. By axis, the lowest plasmons are: 2.13 eV (a zero at 0.18 eV is too damped) across c and 1.78 eV (a zero at 0.26 eV is too damped) along c.", "Up to 8 eV, the mean ε₂ of the transitions between bands has local peaks of 7.6 at 4.3 eV and 6.3 at 7.0 eV. For light polarised across c, the ε₂ of the transitions between bands is already over 1 at 0.3 eV, the lowest energy that is looked at, so no onset is given. But it falls under 1 higher up. Counting only energies below 5 eV, it stays there longest from 2.05 eV, and that stretch ends at 2.67 eV. It stays under 1 from the plasmon up to 2.67 eV, which is a clear window of 0.54 eV.", "At 633 nm, by axis, ε is −1.1 + 1.2i across c and 1.6 + 0.69i along c. Depending on the polarisation, it reflects 45% across c and 3% along c, a contrast of 42 points.", "Between 0.5 and 5 eV, a small sphere of it in water absorbs with its most prominent peak at 1.74 eV, where its cross-section for each volume is 73 μm² per μm³ and ε is −3.2 + 1.8i for the polarisation that absorbs most. The sphere's plasmon needs ε₁ near −3.5 and a small ε₂.", "From 1.88 eV to 1.95 eV the crystal is hyperbolic: ε₁ is negative for one polarisation and positive for another, and in both larger in size than ε₂. The loss matters least at 1.90 eV, where ε is −1.6 + 1.3i across c and 1.1 + 0.79i along c. Its lower end is set by the positive ε₁, and just beyond it ε is 0.83 + 0.85i along c. Its upper end is set by the negative ε₁, and just beyond it ε is −1.1 + 1.2i across c.", "The remaining notes are on the crystal's structure and ground state.", "The crystal lies 36 meV per atom above another structure of this formula, one built by analogy with a form of PbPt₂O₄, in space group P-1."]}, "run_times": {"this_property": ["r²SCAN single point with independent-particle optics (14 atoms, 300 k-points, 150-point k-mesh for the optics, 160 bands, k·p interpolation between the k-points): 75 s on 4 vCPUs (AMD EPYC)."]}}